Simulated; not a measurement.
{"formula": "MnPd4Al5", "space_group": "P4/mmm", "property": "plasma frequency and Fermi velocity", "method": {"name": "r²SCAN", "program": "The DFT code and BoltzTraP2 26.3.1", "known_error": "In our tests on 28 metals, its plasma frequencies missed the measured ones by 13% in the median and were mostly too high, most of all in the magnets Fe and FeSn, at 1.7 and 2.6 times the measured."}, "notes": ["BoltzTraP2 interpolated the bands from 544 irreducible k-points. The sums over the Fermi surface are at 300 K, without spin–orbit coupling. The plasma frequency is Drude's, unscreened. All electrons are taken to have one mean free path λ, which isn't calculated. Correlations that make electrons heavier are left out.", "These are the figures of the magnetic order that is given, and can change much with that order.", "The remaining notes are on the crystal's structure and ground state.", "r²SCAN can give a metal moments that are too large, or that the real one lacks, and can choose the wrong order."], "caution": "The crystal's structure or ground state is in some doubt; see the notes after the results.", "values": {"plasma_frequency_eV": 5.44, "rms_fermi_velocity_1e5_m_per_s": 6.92, "resistivity_times_mean_free_path_1e-16_ohm_m2": 12.4, "lowest_plasma_frequency_eV": 4.42, "highest_plasma_frequency_eV": 5.89, "resistivity_times_mean_free_path_along_best_axis_1e-16_ohm_m2": 10.6, "resistivity_times_mean_free_path_along_worst_axis_1e-16_ohm_m2": 18.9}, "structure": {"cell": {"a": 3.005, "c": 15.719}, "sites": [["Mn", "1a", 0, 0, 0], ["Pd", "2g", 0, 0, 0.2024], ["Pd", "2g", 0, 0, 0.4001], ["Al", "1d", 0.5, 0.5, 0.5], ["Al", "2h", 0.5, 0.5, 0.1023], ["Al", "2h", 0.5, 0.5, 0.3017]], "relaxed_in": "r²SCAN", "starting_structure": "a calculated one from the Alexandria database"}, "ground_state": {"method": "r²SCAN", "program": "dft", "energy_above_hull_meV_per_atom": 40, "magnetic_order": "antiferromagnetic", "kind_of_order_is_decided_in_this_method": false}, "notes_on_the_results": {"notes": ["The plasma frequency is 5.89 eV in the ab plane and 4.42 along c, with a root mean square of 5.44. On their own k-mesh, these sums have 0.34 states per eV and atom at the Fermi level.", "The resistivity times λ is 10.6 × 10⁻¹⁶ Ω m² in the ab plane and 18.9 along c, with a harmonic mean of 12.4.", "The remaining notes are on the crystal's structure and ground state.", "The magnetic order is undecided, since the lowest states are too close to rank with confidence."]}, "run_times": {"this_property": ["r²SCAN single point with band energies, 8 runs (20 atoms, 338 k-points, spin-polarised): from 19 s (bands at 42 k-points) to 76 s (bands at 320 k-points) on 16 vCPUs (AMD EPYC), summing to 7.0 min.", "BoltzTraP2, band interpolation and Boltzmann transport, 4 runs (20 atoms, 22 bands): from 9 s (42 irreducible k-points) to 17 s (544 irreducible k-points) on 4 vCPUs (AMD EPYC), summing to 55 s.", "Together these used 1.9 vCPU-hours."]}}